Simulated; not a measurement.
{"step": "CH3CNCH3* → CH3N* + CH3C*", "face": "NiAl(100)", "about": "Part of a network of reactions for the thermal atomic layer deposition of NiAl on itself. The slab was cut from the crystal at rev-vdW-DF2's lattice (a = 2.881 Å), and is 8.6 Å thick, with its lowest 57% of atoms held and Al outermost. In rev-vdW-DF2 its surface energy is 26% above that of the lowest face that was tried, (110), at chemical potentials midway between those of the film's equilibria with its two neighbouring solids. In rev-vdW-DF2's tests of this slab with Cl, CO and an adatom, a finer k-mesh than the energies' moved an energy of adsorption by up to 0.02 eV (1.4%), a wider cell (where the site was the same) by 0.007 eV (0.4%), and more held layers by 0.03 eV (1.9%), where the percentages are of those energies' mean size.", "method": "Plane-wave PAW DFT in our DFT code. rev-vdW-DF2 made the structures and vibrations, from starts that learned potentials proposed, and r²SCAN+rVV10, optB88-vdW and RPBE are single points on those structures. optB88-vdW is close kin to rev-vdW-DF2, so their agreement shows little, and RPBE has no dispersion, so it binds large fragments too weakly. A star marks what is adsorbed. Each fragment is alone in its cell on a clean face, where a film that grows is crowded and rough. Energies are electronic, with no zero-point energy unless they say so. The slab is Al48Ni36, with its lowest 48 atoms held, in a cell of 1.00 nm² by 25 Å, with a dipole correction. Its k-mesh is 2×2 shifted for structures and 3×3 shifted for energies, which are extrapolated from a Gaussian smearing of 0.2 eV. Each energy had a search for lower electronic states. rev-vdW-DF2's also tested for a magnet, and the other methods have spin only where it found one. Wavenumbers are with the slab held still, so by the reduced mass the stretch of a bond to one of its atoms is too low, by up to about half where that atom is much the lighter. Reactants and products are each at their lowest found, and apart, from runs that aren't among those timed here. Atoms count as bonded within 1.22 times the sum of their covalent radii plus 0.1 Å, and hollows of different stacking aren't told apart.", "search": "The learned potential PET-MAD began 18 scans and 40 guesses with the bonds half made, and refined the lowest, which it also tried at 24 other places. Another learned potential climbed from 32 copies of the lowest tops. DFT tried 1 of the lowest paths, and a lower one may exist. Moves between sites and conformers are taken to be faster than the step. One calculator jumped between all these structures, which is the likely cause of any warning on its trajectory's energy.", "known_errors": ["Against 15 barriers of small molecules on Ru, Rh, Ir and NiAl, derived from measurements (three are those of functionals that match molecular beams, one of them RPBE), the mean absolute error was 0.41 eV (46% of the mean size) in rev-vdW-DF2, 0.50 (55%) in r²SCAN+rVV10, 0.35 (39%) in optB88-vdW and 0.16 (18%) in RPBE. On average rev-vdW-DF2 put the 7 from the gas 0.56 eV (77%) too low, the 5 splittings on the surface 0.29 eV (31%) too low and the 3 recombinations 0.28 eV (22%) too high. In rev-vdW-DF2, 29 differences between them of over 0.2 eV (0.87 on average) were 58% off, and 86% had the right sign. So rev-vdW-DF2 missed our pass mark (0.2 eV and 25%, with differences under 50% off and 85% right in sign). RPBE met it. Trends between faces are barely tested. No measured case had a halogen, a precursor or a large ligand, or was on Mo or a silicide.", "A random 162 steps were searched again on PET-MAD alone, about three times as hard and from another seed. In rev-vdW-DF2 its top was over 0.1 eV lower (about 14% of a typical barrier) in 24, and that much higher in 11. Only 10 of the lower ones were converged saddles that lead to the products, and those were at most 0.5 eV lower.", "As a test of the program alone, VASP made r²SCAN+rVV10 single points on the same structures for 1099 steps of smaller fragments without spin. Its barriers differed from our DFT code's by a mean 0.004 eV (0.6% of their mean size), and by at most 0.03."], "outcome": "The top is a saddle that was converged on DFT's forces, with a negative curvature along its mode. DFT relaxations from its two sides gave the structures before and after it. Those could stop at 0.05 eV/Å, so either may be a shelf and no true minimum.", "top_above_the_reactants_eV": {"rev-vdW-DF2": 0.95, "r²SCAN+rVV10": 0.98, "optB88-vdW": 0.85, "RPBE": 0.85, "range": "0.13 eV, 14% of their mean size (0.13 eV without RPBE)"}, "reaction_energy_eV": {"rev-vdW-DF2": 0.05, "r²SCAN+rVV10": 0.11, "optB88-vdW": -0.07, "RPBE": -0.13, "range": "0.24 eV, of values near zero (0.18 eV without RPBE)", "signs": "differ"}, "rates": {"about": "By transition-state theory, at kT/h over the highest in free energy of the top and the two sides, with no tunnelling, diffusion or count of equivalent paths. Where two fragments meet, a constant is per site, and is to be multiplied by both coverages. The adsorbate's atoms vibrate harmonically on a rigid slab, with imaginary modes and those under 50 cm⁻¹ raised to that, which understates the entropy of what is loosely bound.", "°C": [200, 300, 400], "forward": {"rev-vdW-DF2_zero_point_change_to_the_top_eV": -0.1, "rev-vdW-DF2_prefactor_over_the_top_at_300_°C_per_s": "5.4e+13", "log10_rate_constant_per_s": {"rev-vdW-DF2": [4.6, 6.2, 7.4], "r²SCAN+rVV10": [4.2, 5.9, 7.2], "optB88-vdW": [5.6, 7.1, 8.1], "RPBE": [5.6, 7.1, 8.2], "range": [1.4, 1.2, 1.0], "range_without_RPBE": [1.4, 1.2, 0.9]}}, "backward": {"rev-vdW-DF2_zero_point_change_to_the_top_eV": -0.02, "rev-vdW-DF2_prefactor_over_the_top_at_300_°C_per_s": "3.3e+12", "log10_rate_constant_per_s": {"rev-vdW-DF2": [3.2, 4.8, 6.0], "r²SCAN+rVV10": [3.4, 5.0, 6.1], "optB88-vdW": [2.8, 4.5, 5.7], "RPBE": [2.2, 4.1, 5.3], "range": [1.2, 0.9, 0.8], "range_without_RPBE": [0.6, 0.5, 0.4]}}}, "in_rev-vdW-DF2": {"apart": {"CH3CNCH3*": "C to 2 Al; N to 2 Al", "CH3N*": "N to 3 Al", "CH3C*": "C to 4 Al"}, "along_the_path": {"before": {"eV_against_the_top_on_the_structures_mesh": -0.96, "parting_C5–N6_Å": 1.55, "bonded": "C to 2 Al; N to 2 Al"}, "top": {"eV_against_the_top_on_the_structures_mesh": 0.0, "parting_C5–N6_Å": 2.72, "bonded": "C to 2 Al; N to 2 Al"}, "after": {"eV_against_the_top_on_the_structures_mesh": -0.84, "parting_C5–N6_Å": 4.28, "bonded": "C to 4 Al; N to 2 Al"}}, "at_the_top": {"bonds_to_the_slab_Å": {"C5–Al(s)": [1.97, 1.97], "N6–Al(s)": [1.88, 1.88]}, "own_bonds_Å": {"C1–C5": 1.49, "N6–C7": 1.45}, "bader_charge_e": -2.63, "bader_charges_e": {"C1": 0.04, "C5": -1.31, "N6": -1.7, "C7": 0.35}, "work_function_eV": {"clean": 4.22, "with_it": 3.92}, "largest_move_of_a_slab_atom_Å": 0.2, "wavenumbers_cm-1": "140i 81 128 140 148 152 185 241 360 401 473 477 882 1011 1039 1085 1107 1107 1314 1383 1389 1421 1427 1436 2822 2894 2908 2936 2943 2958", "structure_Å": "C1 0.00 0.00 2.94; H2 0.86 0.51 3.40; H3 -0.90 0.58 3.24; H4 -0.11 -1.00 3.40; C5 0.07 -0.05 1.46; N6 2.33 -1.55 1.40; C7 2.77 -1.85 2.75; H8 3.70 -2.46 2.76; H9 2.00 -2.41 3.31; H10 2.98 -0.92 3.32; Al(s) 0.79 1.13 0.05; Al(s) -0.74 -1.17 0.05; Al(s) 3.19 -0.52 0.09; Al(s) 1.70 -2.75 0.09"}}, "run_times": ["a search for a fragment's poses with the learned potential PET-MAD (94 atoms): 524 s on 16 vCPUs (AMD EPYC).", "a search for a step's saddles with the learned potential PET-MAD (94 atoms): 1,199 s on 16 vCPUs (AMD EPYC).", "rev-vdW-DF2 search for a saddle and its ends in our DFT code, with the learned potential PET-MAD choosing the steps (94 atoms): 487 s on 16 vCPUs (AMD EPYC).", "rev-vdW-DF2 relaxation of a slab in our DFT code (84 atoms): 53 s on 16 vCPUs (Intel Xeon).", "rev-vdW-DF2 single point on a slab in our DFT code, with a search for lower electronic states, 3 runs (84 to 94 atoms): 25 to 669 s each on 16 vCPUs (AMD EPYC, Intel Xeon).", "r²SCAN+rVV10 single point on a slab in our DFT code, with a search for lower electronic states, 2 runs (84 to 94 atoms): 172 to 214 s each on 16 vCPUs (AMD EPYC, Intel Xeon).", "optB88-vdW single point on a slab in our DFT code, with a search for lower electronic states, 2 runs (84 to 94 atoms): 37 to 69 s each on 16 vCPUs (AMD EPYC).", "RPBE single point on a slab in our DFT code, with a search for lower electronic states, 2 runs (84 to 94 atoms): 58 to 70 s each on 16 vCPUs (AMD EPYC, Intel Xeon).", "searches for saddles and their ends with a learned potential, and not DFT (94 atoms): 24 s on one shared H100.", "rev-vdW-DF2 force constants of an adsorbate by finite differences in our DFT code, 2 runs (94 atoms): 1,066 to 1,202 s each on 16 vCPUs (Intel Xeon)."]}